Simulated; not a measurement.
{"formula": "CrBO3", "space_group": "R-3c", "property": "barrier to an ion's migration", "of": {"ion": "Cr", "charge": 3, "mechanism": "vacancy", "path": "the easiest"}, "method": {"name": "r²SCAN+U (U = 1 eV on Cr) in a supercell, on paths from nudged elastic bands in the learned potential PET-OMat", "program": "The DFT code, with UPET 0.3.1 and ASE 3.30 for the paths", "known_error": ""}, "notes": ["The barrier is the least energy, above the lowest form of one isolated vacancy, at which the hops that were found join into an endless path. The energy to make the vacancy, its binding to other defects, and zero-point motion are left out.", "The potential's own figures and the size corrections come from structures that the learned potential PET-OMat relaxed and DFT didn't. The potential was trained on PBE, and has no notion of charge.", "Each energy has its own size correction, for the strain between the defect and its periodic copies, which the potential finds in a cell of 320 atoms. By a sum over point charges, the charge's interaction with its copies makes the barrier too high by about 1.6 eV divided by the static permittivity, which wasn't calculated.", "Fixed settings of the search for hops, unless a run says otherwise: BFGS relaxes the defect's forms to 0.015 eV/Å or for 150 steps, whichever comes first. Each hop is first relaxed halfway along, in up to 5 of the roomiest ways past the atoms in between. Only hops that may bear on a barrier, and a few more, get a band, by one of those ways. Another way gets one only if its middle lies below that band's top, so a lower way can be missed. A band starts with 5 to 9 images between its ends, and has springs of 1 eV/Å² and the improved tangent. FIRE moves it to 0.3 eV/Å or for 25 steps, and then, with its top image climbing and looser limits for the others, to 0.04 eV/Å or for 80 steps. A band that passes a resting place is split there. A top image that hasn't settled is then moved on its own, by BFGS. A hop is given up if its ends relax to other places, if over 0.12 eV/Å is left on its top image, or if an atom jumps over 2.2 Å between images. In a larger cell BFGS relaxes each form and saddle to 0.01 eV/Å or for 110 steps, with a saddle kept from moving along its unstable mode, or along its band if none is found. It counts as lost there if its fastest atom's distance to one of its 4 nearest neighbours changes by over 0.3 Å. Any band still running 120 minutes into the search is stopped, and so is any relaxation at 180 minutes.", "Fixed settings of the denser bands in PET-OMat: up to 12 hops that still have no saddle, and may decide the easiest path or the barrier that was asked for, get such bands from two starts, and keep the lower. Those have 7 to 35 images between their ends, whatever number the run has set, and springs of 5 eV/Å². FIRE moves them whole for up to 250 steps, and only then do their top images climb, by BFGS. They are given up 220 minutes into the search, and in this potential the search's other two limits on time are 180 minutes longer than usual.", "Fixed settings of DFT's correction of a hop: it takes up to 10 quasi-Newton steps, which start from the potential's force constants and move no atom over 0.2 Å. They end once the next is predicted to change the energy by under 0.02 eV, or 0.06 after the last that is allowed, and that change is added. A saddle whose first forces reach 0.15 eV/Å (rms) is also tested by a step off it, if any step is left.", "The remaining notes are on the crystal's structure and ground state.", "In our tests on oxides, the gap in r²SCAN with a U missed measured ones by 0.5 eV on average, and was about as often too wide as too narrow.", "r²SCAN+U can choose the wrong magnetic order, or give one to a crystal that really has none."], "caution": "The crystal's structure or ground state is in some doubt; see the notes after the results.", "values": {"barrier_eV": 3.67, "path_crosses_the_crystal": "in all three directions", "hops_calculated_in_DFT": [{"between": "two Cr sites", "length_Å": 3.56, "direction": "along ⟨2 −2 1⟩", "saddle_above_the_lowest_form_eV": 3.67}], "neighbours_of_the_moving_ion": {"at_the_limiting_saddle": "2 O at 1.72 to 1.85 Å, 3 more O at 2.04 to 2.30 Å and 2 B at 2.31 to 2.39 Å", "nearest_other_atom_there": "O at 2.78 Å", "nearest_O_there_had_they_not_moved": "1.31 to 1.55 Å", "nearest_O_when_it_is_on_its_lattice_site": "6 at 2.00 Å"}, "size_correction_in_the_barrier_eV": -0.21, "by_the_learned_potential_alone": {"barrier_eV": 3.63, "energies_along_the_limiting_hop_without_size_correction_eV": [0.0, 1.04, 3.27, 3.84, 3.7, 3.3, 2.61, 0.76, 0.0], "limiting_hop_bows_by_Å": 0.6}}, "structure": {"cell": {"a": 4.585, "c": 14.305}, "sites": [["Cr", "6b", 0, 0, 0], ["B", "6a", 0, 0, 0.25], ["O", "18e", 0.3, 0, 0.25]], "relaxed_in": "r²SCAN+U (U = 1 eV on Cr)", "starting_structure": "a measured one from the Crystallography Open Database"}, "ground_state": {"method": "r²SCAN+U", "program": "dft", "energy_above_hull_meV_per_atom": 0, "magnetic_order": "ferromagnetic", "kind_of_order_is_decided_in_this_method": false}, "notes_on_the_results": {"notes": ["The supercell has 80 atoms and repeats every 9.2 Å, with the crystal's lattice held. The vacancy is made by removing Cr³⁺, against a uniform background charge, so no polaron goes with it. A real vacancy may take a lower charge than that.", "The supercell's net moment is 45.0 μB with the vacancy at rest, and 45.0 at the saddle, where the moving Cr has 2.2. Each was started from one pattern of spins, and other states of the spins or orbitals, which weren't searched, could shift the barrier.", "On the potential's vacancy and saddle, r²SCAN+U found forces of 0.34 eV/Å (rms). Relaxing them in r²SCAN+U moved atoms by up to 0.07 Å. That took 2 steps for the vacancy and 2 steps for the saddle.", "For such a defect a potential can be much farther from DFT than for a simple ion in a salt. The potential's own barrier is rough, as any over 3 eV is, since a potential learns few cells that are so squeezed. To the potential this lattice is squeezed, with a mean pressure of 8.8 GPa, which can shift its own values. PET-OMat learned the oxides and fluorides of Cr with a Hubbard U. PET-OMat takes no spins as input, and learned mostly from parallel ones.", "In the supercell the potential has 3.84 eV for the saddle that limits its own easiest path, and on the same structures, with no atom moved, a second potential, MACE-MPA-0, has 3.65 eV.", "The search follows a limited number of forms and hops, and can miss a lower path. Of 2 candidate hops, 1 was followed to a saddle. The search dropped 1 of the 2 beforehand, for lying over about 5 eV halfway or for sliding to another resting place.", "The remaining notes are on the crystal's structure and ground state.", "The magnetic order is undecided, since the lowest states are too close to rank with confidence.", "The gap depends on the order: in r²SCAN+U and on the same k-points, another state, with opposed spins and no net moment, has a gap that is 0.26 eV wider."]}, "run_times": {"this_property": ["The learned potential PET-OMat, relaxations and nudged elastic bands for a vacancy's hops, then single points of the smaller cell in MACE-MPA-0 (79 atoms, at least 1 path, minima and saddles relaxed again with 319 atoms): 3.5 min on 16 vCPUs (AMD EPYC).", "The learned potential PET-OMat, finite-difference Hessian to precondition DFT's steps, 2 runs (79 atoms): 56 to 61 s each on 4 vCPUs (AMD EPYC).", "r²SCAN+U single point, 2 runs (79 atoms, 1 k-point, spin-polarised, charged cell): 36 to 43 s each on 4 vCPUs (AMD EPYC).", "r²SCAN+U single point, 5 runs (79 atoms, 1 k-point, spin-polarised, charged cell): 25 to 31 s each on 4 vCPUs (AMD EPYC), summing to 2.4 min.", "Together these used 79 vCPU-minutes."]}}